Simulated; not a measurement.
{"property": "energy of a planar fault", "host": "Ag", "host_structure": "fcc", "fault": "coherent twin boundary on (1 1 1)", "condition": "+3% of normal strain", "series": ["The coherent twin boundary on (1 1 1) in fcc Ag, by normal strain"], "definition": "The energy is the excess over the perfect crystal, for each unit of the fault's area. The strain lies along the normal, with the plane's lattice held. Every functional's energy is at r²SCAN's constant normal stress, and counts the work done against that, which is most of the strain's effect, so their agreement on it says little.", "method": "r²SCAN, with plane waves and PAW, in a periodic cell of 14 atoms with no vacuum, and two boundaries in its 34 Å. The stacking defines the structure, so none was searched for. The atoms and the cell relaxed along the normal, keeping the threefold symmetry. The plane waves faded out smoothly about a cutoff of 420 eV, with Gaussian smearing of 0.2 eV, and energies are taken to zero width. It was relaxed on 21×21×2 k-points, and its energy is on 38×38×4. The DFT code's search for lower electronic states ran on each final structure, and included magnetic ones. PBEsol, RPBE and LDA repeated it as single points on r²SCAN's structures, at 330, 330 and 330 eV. The structures were scaled by 0.988 for PBEsol, 1.026 for RPBE and 0.975 for LDA, which brings the pure host to that functional's own volume. There is no spin–orbit coupling, and no vibration or temperature. Neighbours are listed out to 3.54 Å, or to 1.22 times the nearest one's distance if that is more.", "known_errors": "Against measured intrinsic faults in eight fcc metals, three of them from compilations, the median error was 7% (11 mJ/m²) in r²SCAN, 9% in PBEsol and 21% in RPBE. Other stackings weren't checked, nor any hcp metal but Co. Cells half as long again moved 14 faults' energies by 1.2 mJ/m² (0.5%) on average, and at most by 9 (2.5%). A metal's expansion is an estimate, corrected by the finer mesh's stress and a guessed stiffness, and can differ by 0.05 Å from its relaxed structure's. The effect of strain or of carriers hasn't been checked against measurements.", "fault_energy_mJ_per_m2": {"r2SCAN": 5.7, "PBEsol": 8.8, "RPBE": 2.4, "LDA": 10.9}, "agreement": "The methods agree on the sign. They span 8.5, or 122% of their mean size.", "at_the_fault_r2SCAN": {"energy_for_each_cell_of_the_plane_meV": 2.6, "area_of_that_cell_ang2": 7.3, "on_the_coarser_mesh_mJ_per_m2": 5.2, "expansion_along_the_normal_ang": 0.01, "layers_by_cubic_or_hexagonal_stacking": "ccchcccccchccc", "nearest_inequivalent_atoms": [{"element": "Ag", "height_ang": -4.89, "stacking": "cubic", "neighbours_ang": "6 Ag at 2.903, 6 Ag at 2.962", "bader_charge_e": 0.0}, {"element": "Ag", "height_ang": -2.45, "stacking": "cubic", "neighbours_ang": "6 Ag at 2.903, 6 Ag at 2.963", "bader_charge_e": 0.0}, {"element": "Ag", "height_ang": 0.0, "stacking": "hexagonal", "neighbours_ang": "6 Ag at 2.903, 6 Ag at 2.965", "bader_charge_e": 0.0}]}, "perfect_crystal_r2SCAN": {"space_group": "Fm-3m (225)", "unstrained_cell_to_which_the_indices_refer": {"a_ang": 4.105, "b_ang": 4.105, "c_ang": 4.105, "alpha": 90.0, "beta": 90.0, "gamma": 90.0}, "bulk_modulus_at_fixed_shape_and_sites_GPa": 103, "stress_xx_yy_zz_GPa_tension_positive": [1.9, 1.9, 4.2], "atoms": [{"element": "Ag", "neighbours_ang": "6 Ag at 2.903, 6 Ag at 2.961", "bader_charge_e": 0.0}]}, "structure_r2SCAN": {"space_group": "P6_3/mmc (194)", "cell_ang": [[2.903, 0.0, 0.0], [1.451, 2.514, 0.0], [0.0, 0.0, 34.202]], "atoms_ang": ["Ag 0.000 0.000 -0.013", "Ag 2.903 1.676 2.429", "Ag 1.451 0.838 4.871", "Ag 0.000 0.000 7.317", "Ag 1.451 0.838 9.763", "Ag 2.903 1.676 12.204", "Ag 0.000 0.000 14.646", "Ag 1.451 0.838 17.088", "Ag 2.903 1.676 19.530", "Ag 0.000 0.000 21.972", "Ag 1.451 0.838 24.418", "Ag 0.000 0.000 26.864", "Ag 2.903 1.676 29.305", "Ag 1.451 0.838 31.747"]}, "run_times": ["r²SCAN relaxation of the perfect crystal, in the DFT code (1 atoms): 11 s on 8 vCPUs (AMD EPYC).", "r²SCAN relaxation of a fault, with single points of it and of the perfect crystal, in the DFT code (14 atoms): 1,165 s on 16 vCPUs (Intel Xeon).", "PBEsol search for the perfect crystal's volume, in the DFT code (1 atoms): 5 s on 8 vCPUs (AMD EPYC).", "PBEsol single points on r²SCAN's structures, in the DFT code (14 atoms): 176 s on 16 vCPUs (Intel Xeon 6975P-C).", "RPBE search for the perfect crystal's volume, in the DFT code (1 atoms): 6 s on 8 vCPUs (AMD EPYC).", "RPBE single points on r²SCAN's structures, in the DFT code (14 atoms): 179 s on 16 vCPUs (Intel Xeon 6975P-C).", "LDA search for the perfect crystal's volume, in the DFT code (1 atoms): 4 s on 8 vCPUs (AMD EPYC).", "LDA single points on r²SCAN's structures, in the DFT code (14 atoms): 137 s on 16 vCPUs (AMD EPYC)."]}